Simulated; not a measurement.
{"formula": "BaPd2O3", "space_group": "I4_1/amd", "property": "lattice thermal conductivity", "of": {"temperature_K": 600}, "method": {"name": "the phonons' Boltzmann equation with three-phonon, four-phonon and isotope scattering, and wave-like tunnelling between branches, on forces from r²SCAN", "program": "The DFT code, phono3py 4.13 and FourPhonon 1.3, with our own scripts for the force constants", "known_error": "In our tests near 300 K, some in PBEsol, crystals that were too anharmonic for this method or had imaginary modes came out at 0.3 to 4 times the measured value."}, "notes": ["The crystal is taken as perfectly ordered, and any mixing of its elements on one kind of site, as in a solid solution, would usually lower the conductivity, and greatly if their masses differ widely.", "An element's sites are numbered in the order in which the structure lists them.", "Wavevectors q are in the reciprocal axes of the conventional cell.", "The remaining notes are on the crystal's structure and ground state.", "In our tests on compounds of Rh, Ir, Pd, Pt or Au with oxygen or a halogen, the gap in r²SCAN was typically 30 to 50% narrower than HSE06's, which may itself be too wide."], "caution": "Some of these results are doubtful; see the notes after them.", "values": {"conductivity_W_per_m_K": null}, "structure": {"origin_choice": 2, "cell": {"a": 5.927, "c": 10.767}, "sites": [["Ba", "4a", 0, 0.75, 0.125], ["Pd", "8d", 0, 0, 0.5], ["O", "4b", 0, 0.25, 0.375], ["O", "8e", 0, 0.25, 0.1212]], "relaxed_in": "r²SCAN", "starting_structure": "a guess, made by putting other elements into another crystal's structure, and relaxing or resizing it with learned potentials"}, "ground_state": {"method": "r²SCAN", "program": "dft", "energy_above_hull_meV_per_atom": 9, "magnetic_order": "none"}, "notes_on_the_results": {"notes": ["The conductivity isn't settled, since at 600 K the calculated widths of its phonons are on average 10.4% of their frequencies, and we trust this perturbation theory only up to 8%. Without four-phonon scattering, whose calculated rates are unsure once they are so high, the mean width would be 5.4%. The fitted force constants give no imaginary phonon.", "The solution itself came to 1.94 W/(m K), as a mean over directions. That and the figures below may be far off, and count as no values. In our tests, crystals that were too anharmonic mostly came out at 0.4 to 0.9 times their measured conductivities, but CuI at 4 times. The force constants were fitted to the forces in 76 randomly displaced supercells, with Born charges found by perturbation theory with r²SCAN.", "By direction, the solution came to 2.00 W/(m K) in the plane of a and b, and 1.83 along c.", "The heat capacity is 2.48 MJ/(m³ K). In displacements as large as classical thermal motion's, the cubic forces are 24% of the harmonic ones. The strongest bonds set that figure, which says little of a loosely held atom. Over all the modes, most of which carry little heat, the phonons' widths are on average 10.4% of their frequencies, and would be 5.4% without four-phonon scattering. Four-phonon collisions make 26% of the scattering of those that carry the heat.", "Half of the heat is carried by phonons below 98 cm⁻¹, and nine tenths below 305, in a spectrum that reaches 676 and whose widest gap runs from 318 to 459. Half is carried by free paths of over 4.1 nm, in modes that hold 2.1% of the heat capacity. Half is carried by phonons that are faster than 2.0 km/s, and half by those that live longer than 1.8 ps. These medians follow whichever modes still carry the heat, so more scattering can raise them.", "By frequency, in steps of 100 cm⁻¹ from zero, the shares of the heat are 50, 17, 23, 1, 1 and 7%, with 2% above 600. By branch, counted from the lowest at each wavevector, the first 6 carry 24, 13, 9, 1, 1 and 1%, and the other 30 together 51%.", "These are the 8 modes with the largest shares of the heat on this mesh of 810 wavevectors, each with its number of equivalent wavevectors, its frequency, speed and lifetime, and their joint share: branch 1 at q = (1/9, 0, 0), ×4, 10 cm⁻¹, 1.5 km/s, 150 ps, 4.7%; branch 2 at q = (1/9, 0, 0), ×4, 12 cm⁻¹, 2.0 km/s, 80 ps, 4.2%; branch 1 at q = (1/9, 0, 1/5), ×8, 15 cm⁻¹, 1.8 km/s, 57 ps, 4.2%; branch 2 at q = (0, 0, 1/5), ×2, 11 cm⁻¹, 1.8 km/s, 150 ps, 3.2%; branch 1 at q = (0, 0, 1/5), ×2, 11 cm⁻¹, 1.8 km/s, 150 ps, 3.2%; branch 1 at q = (1/9, 1/9, 0), ×4, 17 cm⁻¹, 2.0 km/s, 56 ps, 2.5%; branch 3 at q = (1/9, 0, 1/5), ×8, 43 cm⁻¹, 4.9 km/s, 4.2 ps, 2.3%; branch 3 at q = (0, 0, 1/5), ×2, 36 cm⁻¹, 5.7 km/s, 9.3 ps, 2.0%. The modes nearest Γ also stand for the longer waves that the mesh misses, so their shares, and those of the lowest frequencies, depend on the mesh. The four-phonon rates are sampled at random, so the lifetime and share of a mode that is scattered mostly that way can be far off.", "It would be 43% higher without four-phonon scattering, 1% higher with one isotope of each element, and the same by relaxation times, which treat every collision as resisting the flow. Tunnelling between modes gives 23% of it, or 0.44 W/(m K), which is left out of the shares of the heat above. Our own correction for the longest sound waves, which phono3py's mesh samples poorly, gives 9% of the conductivity. In grains of 100 nm, whose walls scatter every phonon, it is 1.63 W/(m K), or 84% as much. That includes 0.44 W/(m K) of tunnelling, which was calculated again with the walls' scattering added to the modes' widths. Of the heat in those grains, tunnelling aside, half is carried below 159 cm⁻¹ and nine tenths below 509, and the lowest three branches carry 33%. With tunnelling, the conductivity within such a grain is 1.73 W/(m K) along a, 1.73 along b and 1.42 along c. Tunnelling isn't calculated again for the mean values without four-phonon scattering and with one isotope of each element, but is held at 0.44 W/(m K).", "By the fitted force constants, the lowest optical mode at Γ is 64 cm⁻¹, moving the atoms mostly perpendicular to c, with 61% of its kinetic energy on O (61% on O2) and 39% on Ba; and the lowest mode of the waves that double the cell, at the zone-boundary point q = (0, 0, 1), is 44 cm⁻¹, moving the atoms mostly perpendicular to c, with 57% of its kinetic energy on Ba and 33% on Pd. A mode can be low because its atoms are heavy, so these shares needn't show which atom is held most loosely.", "At 600 K its phonons are strongly damped. Heat then also shifts their frequencies, which is left out, and can change the value by a third or more.", "A separate calculation of its harmonic spectrum, by frozen waves, found no imaginary mode at its own wavevectors.", "The remaining notes are on the crystal's structure and ground state.", "The crystal's relaxation began in space group P4_12_12 with 24 atoms in the primitive cell, and ended within 0.03 Å of the higher symmetry of space group I4_1/amd."]}, "run_times": {"this_property": ["Drawing of randomly displaced supercells: 1 s on 4 vCPUs (AMD EPYC).", "r²SCAN single point, 68 runs: from 8 s (48 atoms, 2×2×2 k-mesh) to 24 s (60 atoms, 16 k-points) on 16 vCPUs (AMD EPYC), summing to 17 min.", "r²SCAN single point, 12 runs (36 atoms): from 16 s (9 k-points) to 26 s (12 k-points) on 4 vCPUs (AMD EPYC), summing to 3.9 min.", "r²SCAN DFPT permittivity and Born charges with their ground state (12 atoms, 147 k-points, further k-points of its own for the field's response): 16 s on 16 vCPUs (AMD EPYC).", "phono3py and FourPhonon, phonon Boltzmann transport with three-phonon scattering and randomly sampled four-phonon processes, after a fit of force constants to given forces (12 atoms, 810 three-phonon q-points): 3.3 min on 16 vCPUs (Intel Xeon).", "Together these used 5.6 vCPU-hours."]}}